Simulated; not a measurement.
{"formula": "Li4Ca(BO3)2", "space_group": "Pnnm", "property": "point defect", "of": {"defect": "B vacancy"}, "method": {"name": "HSE06 supercell at one k-point, with the atoms held where r²SCAN left them after a search in PBEsol, and corrected for its size", "program": "VASP 6.6.1, with our DFT code for the band gap and the permittivities, and pydefect 0.10.1 for the correction"}, "notes": ["Charges from +3 to −3 were calculated, in a supercell of 104 atoms whose images lie 10.6 Å apart. There, at one mean-value k-point, away from Γ, VASP relaxed 43 defect structures with PBEsol, and then, with r²SCAN, the best at each charge that the defect held. A relaxation stops, often at its first step in the second functional, once it is predicted to gain under 4 meV more in the first or 8 meV in the second, and that gain is counted. One that runs out of steps may have up to 50 meV left. The size correction (after Kumagai and Oba) uses a static permittivity of 5.6 to 11.6 by axis.", "VASP then ran HSE06 on six of the defect's structures and on the perfect cell, with the atoms held. Those are the states that were stable in r²SCAN or might become so, and the hybrid hasn't tested any other charge. The valence-band top is the perfect cell's highest level, moved by r²SCAN's step from its k-point to the true top, and the gap of 6.7 eV is HSE06's by our DFT code.", "At a charge of −1 or above, the vacancy's holes can bond the anions around it in many ways. So further starting structures brought those anions together, or moved one towards the empty site. The most promising new structures, if any, were also relaxed in r²SCAN, and count where it finds them clearly lower. A still lower one isn't ruled out.", "Only the nearest neighbours are listed, so longer bonds may be left out.", "The remaining notes are on the crystal's structure and ground state.", "The gap in r²SCAN is typically 20 to 30% too narrow, by our tests."], "caution": "Some of these results are doubtful; see the notes after them.", "structure": {"cell": {"a": 8.055, "b": 9.211, "c": 3.464}, "sites": [["Li", "4g", 0.169, 0.4523, 0], ["Li", "4g", 0.4854, 0.8019, 0], ["Ca", "2a", 0, 0, 0], ["B", "4g", 0.2274, 0.7098, 0], ["O", "4g", 0.0711, 0.6499, 0], ["O", "4g", 0.2526, 0.8584, 0], ["O", "4g", 0.3647, 0.6188, 0]], "relaxed_in": "r²SCAN", "starting_structure": "a calculated one from the Materials Project"}, "values": {"host_band_gap_eV": 6.68, "stable_charges": [2, 1, 0, -1, -3], "further_charges_may_be_stable": true, "transition_levels": [{"charges": "+2/+1", "above_valence_band_eV": 0.35, "below_conduction_band_eV": 6.33}, {"charges": "+1/0", "above_valence_band_eV": 2.56, "below_conduction_band_eV": 4.12}, {"charges": "0/-1", "above_valence_band_eV": 2.73, "below_conduction_band_eV": 3.96}, {"charges": "-1/-3", "above_valence_band_eV": 3.69, "below_conduction_band_eV": 2.99}]}, "ground_state": {"method": "r²SCAN", "program": "our DFT code", "energy_above_hull_meV_per_atom": 0, "magnetic_order": "none"}, "notes_on_the_results": {"notes": ["As the Fermi level rises through the gap, the defect's charge goes from +2 to +1, then 0, then −1, then −3. (+2/+1) lies 0.35 eV above the valence-band top and 6.33 eV below the conduction-band bottom. (+1/0) lies 2.56 eV above the valence-band top and 4.12 eV below the conduction-band bottom. (0/−1) lies 2.73 eV above the valence-band top and 3.96 eV below the conduction-band bottom. (−1/−3) lies 3.69 eV above the valence-band top and 2.99 eV below the conduction-band bottom. It takes more than one electron at once, but there the charge −2 lies 0.09 eV higher, so near that a negative U isn't shown.", "Counting from the valence-band top, the study from r²SCAN's energies, in the same gap, has (+2/+1) at 0.50 eV; (+1/0) at 2.29 eV; (0/−1) at 2.83 eV; (−1/−2) at 3.50 eV; (−2/−3) at 3.75 eV.", "At a charge of −3, one O atom nearby moves 1.0 Å away from the site, and then has 4 Li at 1.79 to 1.92 Å and 1 Ca at 2.18 Å. At a charge of −1, its 3 nearest O (at first 1.38 Å away) move by up to 0.4 Å outwards and 0.3 Å inwards, and two O have formed a bond of 1.52 Å. At a charge of 0, with one unpaired electron and 91% of the atoms' spin on two O, one O atom nearby moves 1.0 Å towards the site, and then has 1 O at 1.45 Å. At a charge of +1, one O atom nearby moves 1.0 Å towards the site, and then has 2 O at 1.47 Å. At a charge of +2, with one unpaired electron and 94% of the atoms' spin on three O, one O atom nearby moves 1.1 Å, into the empty site, and then has 2 O at 1.37 Å.", "At a charge of +2, HSE06 leaves a force of 1.5 eV/Å, net of any in the perfect cell, on an atom, so that state might gain up to some tenths of an eV by relaxing.", "The charge 0 is stable by only 0.08 eV, which is within this method's error, so it may not be stable at all. In the study in r²SCAN, the last hole at a charge of +2 is bound hardly more deeply, if at all, than one that traps itself in the perfect crystal, which gains 1.09 eV with its self-interaction avoided. So it may belong or pass to the host, and that charge may not be stable. HSE06 often makes so wide a gap too narrow, by a few tenths of an eV or, in the widest, by over 2 eV, so levels may lie further from one edge or both than is given, and one just inside the true gap may be missed."], "on_the_method": {"known_error": "This sort of defect wasn't checked systematically, but donors' levels deeper than 0.1 eV were 0.3 eV from measured ones on average, and anion vacancies' 0.5 eV."}}, "run_times": {"this_property": ["Our DFT code, r²SCAN single point (26 atoms, 40 k-points): 9 s on 4 vCPUs (Intel Xeon).", "Our DFT code, HSE06 single point with band energies (26 atoms, 24 k-points, bands at 1 k-point): 60 s on 16 vCPUs (Intel Xeon).", "Our DFT code, r²SCAN single point with band energies (26 atoms, 108 k-points, bands at 4 k-points): 11 s on 4 vCPUs (Intel Xeon).", "Our DFT code, r²SCAN DFPT Γ-point phonons, permittivity and Born charges with their ground state (26 atoms, 40 k-points, further k-points of its own for the field's response): 39 s on 16 vCPUs (AMD EPYC).", "pydefect, finite-size charge corrections, 49 runs: 2 to 4 s each on 4 vCPUs, summing to 1.9 min.", "Its runs, timed or not, include those on the perfect crystal, and the semilocal search for the defect's structures."]}}